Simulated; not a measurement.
{"formula": "La5Al2Bi", "space_group": "I4/mcm", "property": "plasma frequency and Fermi velocity", "method": {"name": "r²SCAN", "program": "The DFT code and BoltzTraP2 26.3.1", "known_error": "In our tests on 28 metals, its plasma frequencies missed the measured ones by 13% in the median and were mostly too high, most of all in the magnets Fe and FeSn, at 1.7 and 2.6 times the measured."}, "notes": ["BoltzTraP2 interpolated the bands from 652 irreducible k-points. The sums over the Fermi surface are at 300 K, without spin–orbit coupling. The plasma frequency is Drude's, unscreened. All electrons are taken to have one mean free path λ, which isn't calculated. Correlations that make electrons heavier are left out.", "These are the figures of the magnetic order that is given, and can change much with that order.", "The remaining notes are on the crystal's structure and ground state.", "r²SCAN can give a metal moments that are too large, or that the real one lacks, and can choose the wrong order."], "values": {"plasma_frequency_eV": 1.75, "rms_fermi_velocity_1e5_m_per_s": 2.11, "resistivity_times_mean_free_path_1e-16_ohm_m2": 37.5, "lowest_plasma_frequency_eV": 1.58, "highest_plasma_frequency_eV": 1.84, "resistivity_times_mean_free_path_along_best_axis_1e-16_ohm_m2": 33.7, "resistivity_times_mean_free_path_along_worst_axis_1e-16_ohm_m2": 48.3, "spin_polarisation_of_current_percent": -3}, "structure": {"cell": {"a": 8.491, "c": 14.35}, "sites": [["La", "4c", 0, 0, 0], ["La", "16l", 0.1709, 0.6709, 0.1464], ["Al", "8h", 0.383, 0.883, 0], ["Bi", "4a", 0, 0, 0.25]], "relaxed_in": "r²SCAN", "starting_structure": "a calculated one from the Alexandria database"}, "ground_state": {"method": "r²SCAN", "program": "dft", "energy_above_hull_meV_per_atom": 23, "magnetic_order": "ferromagnetic"}, "notes_on_the_results": {"notes": ["The plasma frequency is 1.84 eV in the ab plane and 1.58 along c, with a root mean square of 1.75.", "The resistivity times λ is 33.7 × 10⁻¹⁶ Ω m² in the ab plane and 48.3 along c, with a harmonic mean of 37.5.", "The mean plasma frequency is 1.22 eV for the majority spin and 1.26 eV for the minority spin, which add in squares. In these sums the two spins have 0.61 and 0.24 states per eV and atom, with root-mean-square velocities of 1.74 and 2.85 × 10⁵ m/s. With one relaxation time, the current's spin polarisation is 3%, in favour of the minority spin."]}, "run_times": {"this_property": ["r²SCAN single point with band energies, 9 runs (16 atoms, 200 k-points, spin-polarised): from 48 s (bands at 22 k-points) to 3.8 min (bands at 320 k-points) on 16 vCPUs, summing to 20 min.", "BoltzTraP2, band interpolation and Boltzmann transport, 5 runs (16 atoms): from 6 s (23 bands, 22 irreducible k-points) to 14 s (25 bands, 652 irreducible k-points) on 4 vCPUs (AMD EPYC), summing to 52 s.", "Together these used 5.4 vCPU-hours."]}}